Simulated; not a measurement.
{"material": "amorphous Fe₆₁B₂₉Ti₁₀", "nominal_atomic_percent": {"B": 29.0, "Fe": 61.0, "Ti": 10.0}, "how_its_cells_were_made": "The learned potential PET-OMat-S 1.0 cooled 4 melts of about 100 atoms (starting temperature 2400 to 2700 K) at 67 to 74 K/ps, with its pressure corrected to DFT's, to 45% of their starting temperature, and then to 300 K in a few ps. VASP, in r²SCAN at one k-point, with collinear spin from a ferromagnetic start, then relaxed each glass's atoms and volume at 0 K. So fast a quench leaves more disorder than a real glass has, and the composition may really crystallise or unmix.", "cell": "Number 1 of 4. One cell's values scatter about the glass's.", "atoms_in_the_cell": {"B": 28, "Fe": 60, "Ti": 10}, "structure": {"method": "A learned potential's quench, relaxed in r²SCAN by VASP.", "cubic_cell_side_angstrom": 10.059, "positions_angstrom": {"B": [[2.96, 8.48, 4.56], [2.97, 4.3, 6.07], [8.94, 0.5, 8.69], [1.47, 7.45, 1.88], [1.77, 5.46, 9.46], [6.87, 5.76, 7.97], [6.2, 6.35, 2.11], [0.39, 2.74, 3.48], [2.04, 9.81, 9.35], [5.6, 1.37, 3.74], [8.72, 3.81, 6.96], [7.0, 7.95, 1.68], [3.33, 5.78, 0.21], [0.26, 8.13, 6.86], [9.98, 1.5, 6.2], [4.17, 7.35, 7.78], [4.7, 3.65, 8.31], [3.86, 2.91, 1.44], [7.34, 8.68, 6.39], [3.1, 0.61, 8.14], [5.52, 8.97, 2.16], [3.19, 6.86, 1.6], [8.1, 6.04, 4.27], [9.43, 0.14, 2.16], [2.59, 0.05, 4.13], [7.95, 6.47, 2.49], [6.92, 2.39, 1.8], [1.56, 2.64, 9.0]], "Fe": [[4.97, 7.37, 0.72], [5.15, 1.08, 1.47], [2.44, 6.68, 3.5], [8.49, 9.17, 0.33], [1.18, 1.06, 7.77], [1.13, 4.54, 4.35], [7.8, 1.87, 6.78], [0.01, 6.47, 3.38], [5.12, 5.11, 6.69], [6.57, 0.43, 5.38], [4.21, 7.0, 5.56], [0.95, 8.72, 3.54], [4.5, 5.1, 1.77], [4.72, 9.67, 3.98], [6.14, 7.61, 8.43], [8.48, 7.46, 7.89], [3.61, 0.47, 6.08], [1.85, 3.09, 2.09], [5.6, 3.3, 0.29], [7.31, 2.49, 4.08], [1.2, 0.93, 2.82], [3.11, 3.82, 9.78], [0.25, 8.93, 8.75], [9.38, 3.12, 5.16], [4.58, 7.3, 3.15], [7.22, 0.23, 2.52], [9.4, 5.66, 5.92], [7.25, 4.39, 5.74], [2.47, 8.59, 7.33], [0.71, 6.5, 8.05], [9.07, 9.8, 6.78], [1.11, 9.72, 5.66], [8.91, 2.14, 2.28], [5.21, 8.84, 6.61], [8.21, 3.65, 0.39], [5.06, 5.51, 9.15], [3.11, 2.63, 7.58], [9.36, 2.61, 8.47], [9.13, 0.57, 4.35], [7.17, 4.47, 2.37], [0.77, 9.13, 1.05], [3.03, 5.65, 7.76], [1.71, 5.41, 1.54], [6.82, 3.7, 8.2], [7.08, 9.8, 8.09], [7.15, 5.99, 0.15], [5.28, 3.2, 2.92], [9.08, 7.98, 5.18], [9.59, 4.41, 2.44], [4.19, 9.22, 8.97], [8.8, 5.14, 8.46], [7.01, 6.7, 6.07], [8.84, 8.34, 2.64], [3.55, 1.67, 3.23], [6.1, 9.36, 0.22], [2.96, 1.43, 0.17], [7.45, 1.39, 10.01], [0.44, 4.02, 10.05], [5.87, 5.46, 4.15], [3.57, 4.66, 4.15]], "Ti": [[1.96, 2.21, 5.16], [1.0, 4.05, 7.24], [5.32, 1.36, 8.24], [0.27, 1.29, 0.31], [9.72, 6.64, 0.48], [1.66, 6.64, 5.71], [2.37, 7.61, 9.7], [6.73, 8.08, 4.11], [3.16, 9.22, 1.91], [5.06, 2.82, 5.65]]}}, "density": {"method": "The volume that VASP's r²SCAN gave after the learned potential's quench.", "known_error": "Against 31 measured amorphous metals it was 3% high on average, and its root-mean-square error in a change was 9%.", "g_per_cm3": 6.74}}